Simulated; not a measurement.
{"property": "core-level binding energies and their shifts (XPS)", "surface": "Ru(0001), with a quarter layer of O in hcp hollows (2×2)", "species": "Ru(C6H6)(chd) ((benzene)(1,3-cyclohexadiene)ruthenium), after a reaction on the surface. It is split into C6H8Ru (bonded to the surface's O and Ru) and C6H6 (with no bond to the surface). Within the adsorbate 6 Ru–C bonds opened.", "structure_from": "r²SCAN+rVV10 in our DFT code relaxed it, after a search with a learned potential. That search was for the whole adsorbate and met this product on the way, so other products may lie lower, and the barrier to it wasn't calculated. In that functional it lies at -2.25 eV from the clean slab and the free adsorbate.", "series": ["Core levels of the products of the adsorption of compounds of Ru on Ru(0001), with a quarter layer of O in hcp hollows (2×2), changing the ligands", "Core levels of the products of the adsorption of Ru(C6H6)(chd) on metals with adsorbed O, changing the metal, with its usual cover of O", "Core levels of the products of the adsorption of Ru(C6H6)(chd) on the metals, nitrides and oxides that meet in selective deposition, changing the surface", "Core levels of the products of the adsorption of Ru(C6H6)(chd) on Ru(0001), changing how the surface is ended"], "slab": "The slab was cut from the bulk crystal, with 4 atomic layers. The lowest 2 are held at the bulk's places. Here its cell has 65 Ru, 4 O, 12 C and 14 H in all, on 1.01 nm², which makes 0.99 of the added species per nm².", "definition": "A binding energy is the energy that takes one electron out of that atom's core shell, with the other electrons relaxed and the nuclei held, as in the main line of an X-ray photoelectron spectrum (XPS). It counts from the Fermi level. For a shift from a gas, the clean face's work function is added. A shift is this line less the other, so that a positive one is a higher binding energy. Its initial-state part is the change in the depth of the shell's Kohn–Sham level without a hole, and its final-state part is the rest, which is negative where the hole is better screened. Satellites, multiplets and vibrations are left out.", "method": "Plane-wave PAW DFT in VASP 6.6.1, in r²SCAN, RPBE and PBEsol, all on that one structure, with a cutoff of 450 eV, real-space projectors, Gaussian smearing of 0.15 eV, a shifted 3×3 mesh, and the Coulomb kernel cut off across the vacuum. The PAW files are Ru, O, C and H. Each energy is the difference of two self-consistent total energies, with and without the hole (ΔSCF). The hole is spherical and has no spin, and the rest of the core is frozen. The runs have no spin. The electron goes to the Fermi level. Our own classical correction, for a charge and its mirror image with the calculated dipole, takes out the repulsion of the hole's periodic images. Charges are Bader's, from critic2, and count the hole's own. They're only a rough guide to a shift, since a hole makes its atom's basin swell, and the border between two atoms of one element moves easily. So a species' gain of Bader electrons overstates what the hole draws from the slab, most of all where its atom is bonded to the surface. A bond here is a distance within about 0.4 Å of the sum of two covalent radii.", "scale": "The calculation gives only differences, so each functional is made to match one measured line of each element, which no shift depends on: Ru 3d5/2 at 280 eV from the Fermi level in ruthenium (as given by the X-Ray Data Booklet); C 1s at 290.84 eV in CH4 gas (as given by Wang and Chong, 2025); O 1s at 539.9 eV in H2O gas (as given by Ozaki et al., 2016).", "known_errors": "Our lab check was on faces of metals, clean and with atoms or small molecules. r²SCAN missed 19 measured shifts of the substrate's own top atoms by 0.07 eV on average, or 20% of their mean size (RPBE by 0.06 eV and PBEsol by 0.06 eV), and by 0.1 at most, and had the right sign in 15 of the 15 of 0.2 eV or more. It missed 34 binding energies by 0.20 eV on average, or 0.05% (RPBE by 0.26 eV and PBEsol by 0.27 eV), and by 0.7 at most. In a change of those from one species or surface to another it missed by 0.29 eV, or 23% of the changes' mean size. That met our own marks. It had no case like this one, with such a species on this sort of substrate, so these values' errors may be larger. A transition metal's own line in a compound is less sure: r²SCAN missed 6 measured shifts of Ti, Cr, Fe and Co between gases by 0.45 eV on average, or 18% (HSE06 by 0.30 eV). On the molecules by which we chose the PAW files, r²SCAN's shifts differed on average from those of all-electron PySCF, whose whole core relaxes, by 0.34 eV for Ru (5%; 3 molecules; 0.07 eV in the final-state part alone), 0.05 eV for C (1%; 10 molecules; 0.03 eV in the final-state part alone) and 0.03 eV for O (2%; 8 molecules; 0.05 eV in the final-state part alone). In tests on Al, Cu or Ru, a line moved by 0.02 eV on average and 0.07 at most with the holes twice as far apart, at the same coverage (6 holes, in PBEsol); by 0.01 eV on average and 0.02 at most with a finer k-mesh (6 holes, in PBEsol); by 0.04 eV on average and 0.14 at most with a cutoff of 600 eV and exact projectors (6 holes, in r²SCAN). At the top of a tall species the holes' distance moved one by 0.11 eV. No thicker slab of a metal was tested. No shift of a surface species from a free molecule was checked against measurements, and such a one also has the error of the face's vacuum level. The lines are for this coverage, and include the field of the species in the other cells. In three PBEsol tests outside metals, a quarter of the coverage moved a line by 0.14 to 0.37 eV, or 14 to 27% of the species' change to the vacuum level. A line also depends on its structure: bonds 0.02 Å shorter moved one molecule's Hf 4f by 0.22 eV.", "substrate": {"about": "Its own lines are of a hole in a supercell of 96 atoms of the bulk crystal, at the slab's calculated lattice. The scales' crystals have lattices of their own, so even a pure metal's line can differ a little from the one that sets its scale.", "binding_energy_eV": {"Ru 3d5/2": {"r²SCAN": 279.99, "RPBE": 280.0, "PBEsol": 279.99}}, "clean_face's_work_function_eV": {"r²SCAN": 5.21, "RPBE": 5.02, "PBEsol": 5.3}, "work_function_with_the_species_in_r²SCAN_eV": 3.88}, "lines": [{"line": "Ru 3d5/2", "atom": "Ru1", "which_is": "Ru in C6H8Ru, bonded to 4 C, and to O and 3 Ru of the surface", "atoms_like_it_with_itself": 1, "bond_lengths_ang": {"C": [2.14, 2.14, 2.14, 2.15], "surface O": [2.1], "surface Ru": [2.54, 2.55, 3.01]}, "height_over_the_clean_face's_outermost_heavy_atom_ang": 0.9, "binding_energy_eV": {"r²SCAN": 279.64, "RPBE": 279.65, "PBEsol": 279.64}, "shifts": [{"from": "the substrate's own line", "eV": {"r²SCAN": -0.36, "RPBE": -0.34, "PBEsol": -0.36}, "initial-state_part_in_r²SCAN_eV": -0.63, "final-state_part_in_r²SCAN_eV": 0.27}, {"from": "free Ru(C6H6)(chd)'s Ru bonded to 10 C", "eV": {"r²SCAN": -0.5, "RPBE": -0.62, "PBEsol": -0.4}, "initial-state_part_in_r²SCAN_eV": 2.06, "final-state_part_in_r²SCAN_eV": -2.56}], "in_r²SCAN": {"bader_charge_without_and_with_the_hole_e": [0.5, 0.18], "species'_gain_of_bader_electrons_with_the_hole": 1.04, "correction_for_the_hole's_images_already_included_eV": 0.0}}, {"line": "C 1s", "atom": "C2", "which_is": "C in C6H8Ru, bonded to H, 2 C and Ru", "atoms_like_it_with_itself": 4, "bond_lengths_ang": {"H": [1.09], "C": [1.42, 1.51], "Ru": [2.15]}, "height_over_the_clean_face's_outermost_heavy_atom_ang": 2.8, "binding_energy_eV": {"r²SCAN": 283.98, "RPBE": 284.03, "PBEsol": 284.11}, "shifts": [{"from": "free Ru(C6H6)(chd)'s C bonded to H, 2 C and Ru (the mean of 2 such atoms, at 289.13 eV in r²SCAN)", "eV": {"r²SCAN": 0.06, "RPBE": -0.08, "PBEsol": 0.06}, "initial-state_part_in_r²SCAN_eV": 2.13, "final-state_part_in_r²SCAN_eV": -2.07}], "in_r²SCAN": {"bader_charge_without_and_with_the_hole_e": [-0.16, -1.16], "species'_gain_of_bader_electrons_with_the_hole": 0.81, "range_of_the_like_atoms'_initial-state_shifts_from_this_one_eV": [-0.02, 0.23], "correction_for_the_hole's_images_already_included_eV": -0.03}}, {"line": "C 1s", "atom": "C3", "which_is": "C in C6H6 (which has no bond to the surface), bonded to H and 2 C", "atoms_like_it_with_itself": 6, "bond_lengths_ang": {"H": [1.08], "C": [1.39, 1.4]}, "height_over_the_clean_face's_outermost_heavy_atom_ang": 2.1, "doubt": "The hole draws much of an electron from the slab, although its species has no bond to the surface. That state may be weak in a spectrum, whose main line would then lie higher.", "binding_energy_eV": {"r²SCAN": 284.25, "RPBE": 284.17, "PBEsol": 284.21}, "shifts": [{"from": "free Ru(C6H6)(chd)'s C bonded to H, 2 C and Ru (the mean of 6 such atoms, at 290.33 eV in r²SCAN, which lie from 290.23 to 290.40)", "eV": {"r²SCAN": -0.87, "RPBE": -1.03, "PBEsol": -0.89}, "initial-state_part_in_r²SCAN_eV": 0.84, "final-state_part_in_r²SCAN_eV": -1.71}], "in_r²SCAN": {"bader_charge_without_and_with_the_hole_e": [-0.11, -1.27], "species'_gain_of_bader_electrons_with_the_hole": 0.67, "range_of_the_like_atoms'_initial-state_shifts_from_this_one_eV": [-0.07, 0.08], "correction_for_the_hole's_images_already_included_eV": -0.02}}, {"line": "C 1s", "atom": "C4", "which_is": "C in C6H8Ru, bonded to 2 H and 2 C", "atoms_like_it_with_itself": 2, "bond_lengths_ang": {"H": [1.09, 1.1], "C": [1.51, 1.54]}, "height_over_the_clean_face's_outermost_heavy_atom_ang": 3.5, "binding_energy_eV": {"r²SCAN": 284.87, "RPBE": 284.92, "PBEsol": 284.9}, "shifts": [{"from": "free Ru(C6H6)(chd)'s C bonded to 2 H and 2 C", "eV": {"r²SCAN": 0.35, "RPBE": 0.22, "PBEsol": 0.35}, "initial-state_part_in_r²SCAN_eV": 2.01, "final-state_part_in_r²SCAN_eV": -1.66}], "in_r²SCAN": {"bader_charge_without_and_with_the_hole_e": [-0.01, -1.05], "species'_gain_of_bader_electrons_with_the_hole": 0.72, "correction_for_the_hole's_images_already_included_eV": -0.11}}, {"line": "Ru 3d5/2", "atom": "Ru5", "which_is": "surface Ru bonded to O and 9 Ru, and to Ru of the species", "atoms_like_it_with_itself": 2, "bond_lengths_ang": {"O": [2.03], "Ru": "2.53 to 2.84", "species Ru": [2.55]}, "height_over_the_clean_face's_outermost_heavy_atom_ang": -1.2, "binding_energy_eV": {"r²SCAN": 280.12, "RPBE": 280.11, "PBEsol": 280.11}, "shifts": [{"from": "the substrate's own line", "eV": {"r²SCAN": 0.12, "RPBE": 0.12, "PBEsol": 0.12}, "initial-state_part_in_r²SCAN_eV": 0.12, "final-state_part_in_r²SCAN_eV": 0.0}], "in_r²SCAN": {"bader_charge_without_and_with_the_hole_e": [0.13, -0.19], "correction_for_the_hole's_images_already_included_eV": 0.0}}, {"line": "O 1s", "atom": "O6", "which_is": "surface O bonded to 3 Ru, and to Ru of the species", "atoms_like_it_with_itself": 1, "bond_lengths_ang": {"Ru": [2.03, 2.05, 2.16], "species Ru": [2.1]}, "height_over_the_clean_face's_outermost_heavy_atom_ang": 0.1, "binding_energy_eV": {"r²SCAN": 530.63, "RPBE": 530.72, "PBEsol": 530.99}, "in_r²SCAN": {"bader_charge_without_and_with_the_hole_e": [-0.95, -0.69], "correction_for_the_hole's_images_already_included_eV": 0.0}}, {"line": "Ru 3d5/2", "atom": "Ru7", "which_is": "surface Ru bonded to 9 Ru, and to Ru of the species", "atoms_like_it_with_itself": 1, "bond_lengths_ang": {"Ru": "2.56 to 2.73", "species Ru": [2.54]}, "height_over_the_clean_face's_outermost_heavy_atom_ang": -1.2, "binding_energy_eV": {"r²SCAN": 279.69, "RPBE": 279.71, "PBEsol": 279.73}, "shifts": [{"from": "the substrate's own line", "eV": {"r²SCAN": -0.3, "RPBE": -0.28, "PBEsol": -0.26}, "initial-state_part_in_r²SCAN_eV": -0.23, "final-state_part_in_r²SCAN_eV": -0.07}], "in_r²SCAN": {"bader_charge_without_and_with_the_hole_e": [0.0, -0.3], "correction_for_the_hole's_images_already_included_eV": 0.0}}], "agreement_of_the_functionals": {"shifts_whose_sign_they_agree_on": 6, "shifts_whose_sign_they_disagree_on": 0, "other_shifts_within_0.1_eV_of_zero_in_one_or_more": 1, "their_mean_span": "0.10 eV, or 28% of the shifts' mean size"}, "clean_face's_top_atoms'_binding_energies_in_r²SCAN_eV": ["O bonded to 3 Ru, 0.0 Å deep: 530.12", "Ru bonded to O and 9 Ru, 1.1 Å deep: 280.10", "Ru bonded to 9 Ru, 1.2 Å deep: 279.49", "Ru bonded to 12 Ru, 3.2 Å deep: 280.20"], "structure": {"about": "In Å, with z along the outward normal. The atoms with lines are numbered, and the rest of the species and the slab's nearest atoms follow.", "cell_ang": [[10.788, 0.0, 0.0], [-5.394, 9.343, 0.0], [0.0, 0.0, 23.0]], "atoms": ["Ru1 0.00 0.00 0.00", "C2 0.37 -1.09 1.82", "C3 -4.87 0.72 1.19", "C4 -0.57 1.12 2.61", "Ru5 -1.36 0.04 -2.16", "O6 -1.25 -1.48 -0.82", "Ru7 1.36 -0.03 -2.15", "C -3.86 -0.10 0.70", "C -3.84 -1.46 1.03", "C -4.84 -1.99 1.83", "C -5.85 -1.17 2.31", "C -5.86 0.19 2.00", "H -4.87 1.78 0.94", "H -3.02 0.34 0.14", "H -3.03 -2.09 0.68", "H -4.84 -3.05 2.07", "H -6.63 -1.58 2.94", "H -6.64 0.83 2.39", "C -0.50 -0.41 2.85", "C 0.30 1.55 1.45", "C 1.54 0.91 1.18", "C 1.58 -0.50 1.36", "H -0.11 -0.62 3.85", "H -1.50 -0.84 2.81", "H -1.60 1.42 2.40", "H -0.27 1.67 3.50", "H 0.20 2.58 1.14", "H 2.36 1.43 0.70", "H 2.42 -1.08 1.01", "H 0.29 -2.17 1.76", "Ru 0.10 -2.39 -2.06", "Ru -2.75 -2.40 -2.08", "O -4.03 3.10 -0.92", "O 1.39 3.14 -0.93", "Ru -4.03 -0.02 -2.13", "Ru -2.68 0.79 -4.18", "Ru 0.00 0.79 -4.18", "Ru 1.37 -1.60 -4.17", "Ru -0.06 2.25 -2.00", "Ru 2.74 0.78 -4.18", "Ru -2.62 2.29 -2.08", "O 4.06 -1.57 -0.94", "Ru -1.33 -1.59 -4.23", "Ru 4.05 0.08 -2.07", "Ru 2.64 -2.40 -2.07", "Ru 2.80 2.29 -2.08", "Ru 5.33 2.28 -2.07", "Ru -1.33 -4.68 -2.16", "Ru -5.30 -2.40 -2.06"]}, "run_times": ["the ground state of a slab in VASP, in PBEsol and then RPBE and then r²SCAN (95 atoms): 1,707 s on 16 vCPUs (Intel Xeon).", "a core hole of a slab in VASP, in PBEsol and then RPBE and then r²SCAN, 7 runs (95 atoms): 1,734 to 3,427 s each on 16 vCPUs (AMD EPYC)."]}